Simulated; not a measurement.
{"formula": "Ba6As2PCl3", "space_group": "C2/m", "property": "orbital make-up of the electronic states", "method": {"name": "r²SCAN+rVV10, with Löwdin's projections of the states", "program": "our DFT code", "known_error": "In our tests on 61 crystals, our DFT code and VASP agreed within 0.05 eV on a centre and 1 point on a share nine times in ten, but another choice of orbitals often changes a share by 10 to 60% of itself, and typically moves a centre by 0.1 eV, or by 0.3 for an early metal's d and 0.7 for a metal's p."}, "notes": ["Our DFT code projects the states on free atoms' orbitals, made orthogonal by Löwdin's method, and our own script averages over energy, so counts and shares are approximate.", "A shell's centre is the mean energy of the middle 80% of its filled states, over all its element's atoms, and its marks are the means around their 10% and 90% points. Its count includes its share of the bonds, so a formally empty shell has one too.", "Energies are from the valence-band top, and states are counted down to −17 eV. A shell may have gaps between its marks, so its centre is a mean and needn't be a level. Weight in a distant band can pull a mark far out, and the centre too.", "The shares of the highest filled and the lowest empty state are means over any states that are degenerate with them. Those within 0.3 eV can differ, since a flatter band nearby can outweigh that state.", "The rest of the states lies in shells that aren't named, such as most elements' outer s, or in no orbital, as between the atoms. Most metals' empty p shells aren't projected on, so their neighbours' counts and shares take in part of that weight.", "The empty d shell of Ba is projected on for the shares, and not for the counts.", "The d shell of Ba is wide enough to take in part of the neighbours' states, so its weight in the filled states can be too high.", "These states are calculated without spin–orbit coupling, which would split Ba 5p.", "The remaining notes are on the crystal's structure and ground state.", "The gap in r²SCAN+rVV10 is typically 20 to 30% too narrow, by our tests."], "structure": {"cell": {"a": 8.14, "b": 14.1, "c": 7.908, "beta": 110.07}, "sites": [["Ba", "4i", 0.2525, 0, 0.7706], ["Ba", "8j", 0.2413, 0.1645, 0.2303], ["As", "4g", 0, 0.3333, 0], ["P", "2a", 0, 0, 0], ["Cl", "2d", 0, 0.5, 0.5], ["Cl", "4h", 0, 0.1668, 0.5]], "relaxed_in": "r²SCAN+rVV10", "starting_structure": "a calculated one from the Alexandria database"}, "values": {"filled_shells": {"Ba 5p": {"electrons_per_atom": 6.0, "centre_eV": -12.87, "lower_mark_eV": -13.2, "upper_mark_eV": -12.6}, "As 4s": {"electrons_per_atom": 1.8, "centre_eV": -8.28, "lower_mark_eV": -9.7, "upper_mark_eV": -8.2}, "As 4p": {"electrons_per_atom": 5.0, "centre_eV": -0.35, "lower_mark_eV": -1.1, "upper_mark_eV": -0.1}, "P 3p": {"electrons_per_atom": 5.0, "centre_eV": -0.43, "lower_mark_eV": -1.0, "upper_mark_eV": -0.1}, "Cl 3p": {"electrons_per_atom": 5.8, "centre_eV": -4.66, "lower_mark_eV": -4.8, "upper_mark_eV": -4.6}}, "shares_within_0.3_eV_of_the_valence_band_top_percent": {"As 4p": 51, "Ba 5d": 26, "P 3p": 18, "Cl 3p": 1, "the rest": 4}, "shares_within_0.3_eV_of_the_conduction_band_bottom_percent": {"Ba 5d": 95, "As 4p": 1, "Cl 3p": 1, "the rest": 3}, "shares_of_the_highest_filled_state_percent": {"As 4p": 68, "Ba 5d": 26, "P 3p": 2, "Cl 3p": 1, "the rest": 3}, "shares_of_the_lowest_empty_state_percent": {"Ba 5d": 97, "the rest": 3}}, "ground_state": {"method": "r²SCAN+rVV10", "program": "our DFT code", "energy_above_hull_meV_per_atom": 0, "magnetic_order": "none"}, "notes_on_the_results": {"notes": ["The highest energy at which Ba 5p holds most of the states is −12.69 eV, and the next band begins 4.30 eV above that."]}, "run_times": {"this_property": ["Our DFT code, r²SCAN+rVV10 single point with density of states, 2 runs (12 atoms, 4×4×4 k-mesh, 648-point k-mesh for the density of states): 69 s each on 16 vCPUs (Intel Xeon).", "Of these, the runs added for the analysis of the shells (methods run: r²SCAN+rVV10) used 18 vCPU-minutes.", "Of these, the runs added for the analysis of the band edges (methods run: r²SCAN+rVV10) used 18 vCPU-minutes.", "A calculation may also rest on runs that weren't added for it."]}}